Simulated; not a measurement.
{"formula": "YMg6Zr", "space_group": "P4/mmm", "property": "relaxed structure and formation energy", "method": {"name": "r²SCAN", "program": "dft", "known_error": "On alloys and other crystals with few anions or none in our tests, it missed measured formation enthalpies by 0.05 eV per atom and volumes by 1.5% on average. Its competing phases and elements may have used any of our builds. Put on one zero, their energies agreed within 0.13 meV per atom in nine of ten, but about one magnetic run in fifty ended in another state."}, "notes": ["The hull is built from a list of measured and predicted phases of these elements, in the same method. Most of those were relaxed by a learned potential and then loosely by DFT, which in a few left the potential's cell as it was.", "In our tests the cohesive energies of 22 transition metals missed by 0.4 eV per atom on average, and a compound carries its elements' errors in proportion.", "The states at the Fermi level are averaged over about 0.1 eV.", "A label such as Mg1 counts that element's sites, in the structure's order.", "The formation energy is relative to hcp Y (ferromagnetic in r²SCAN, unlike the real metal; the moments lower that metal by about 40 meV per Y atom), hcp Mg and ω-Zr (lower in r²SCAN than its usual form).", "r²SCAN can give a metal moments that are too large, or that the real one lacks, and can choose the wrong order."], "caution": "Some of these results are doubtful; see the notes after them.", "structure": {"cell": {"a": 4.598, "c": 8.966}, "sites": [["Y", "1a", 0, 0, 0], ["Mg", "1c", 0.5, 0.5, 0], ["Mg", "1d", 0.5, 0.5, 0.5], ["Mg", "4i", 0, 0.5, 0.2594], ["Zr", "1b", 0, 0, 0.5]], "relaxed_in": "r²SCAN", "before_relaxation": {"source": "a calculated one from the Alexandria database", "space_group": "P4/mmm", "cell": {"a": 4.827, "c": 8.146}, "sites": [["Y", "1a", 0, 0, 0], ["Mg", "1c", 0.5, 0.5, 0], ["Mg", "1d", 0.5, 0.5, 0.5], ["Mg", "4i", 0, 0.5, 0.263], ["Zr", "1b", 0, 0, 0.5]]}}, "values": {"formation_energy_eV_per_atom": -0.036, "energy_above_hull_meV_per_atom": 21, "cohesive_energy_eV_per_atom": 2.55, "band_gap_eV": 0.0, "states_at_fermi_level_per_eV_per_atom": 0.24, "unenhanced_sommerfeld_coefficient_mJ_per_K2_per_mol_of_atoms": 0.57, "density_g_per_cm3": 2.86, "volume_Å3_per_atom": 23.7, "magnetic_order": "antiferromagnetic", "kind_of_order_is_decided_in_this_method": true, "net_moment_μB_per_formula_unit": 0.0, "dimensions_of_bonding": 3, "is_polar": false, "nearest_neighbours_Å": {"Mg–Mg": 3.15, "Mg–Zr": 3.15, "Y–Mg": 3.25}, "neighbours": {"Y": "12 Mg (4 at 3.25 and 8 at 3.27 Å) [cuboctahedron]", "Mg1": "4 Y at 3.25 Å and 8 Mg at 3.27 Å [cuboctahedron]", "Mg2": "8 Mg at 3.15 Å and 4 Zr at 3.25 Å [cuboctahedron]", "Mg3": "8 Mg (2 at 3.15, 4 at 3.25 and 2 at 3.27 Å), 2 Zr at 3.15 Å and 2 Y at 3.27 Å [cuboctahedron]", "Zr": "12 Mg (8 at 3.15 and 4 at 3.25 Å) [cuboctahedron]"}, "lowest_mixture_of_other_formulas": [{"formula": "Y2Mg7", "space_group": "Cmcm", "share_of_atoms": 0.562, "formation_energy_eV_per_atom": -0.092, "structure_is_by_analogy": true}, {"formula": "MgZr", "space_group": "P4/nmm", "share_of_atoms": 0.25, "formation_energy_eV_per_atom": -0.023, "structure_is_from": "OQMD"}, {"formula": "Mg", "share_of_atoms": 0.188}], "energy_above_that_mixture_meV_per_atom": 21}, "notes_on_the_results": {"notes": ["DFT reaches this structure both by itself and after a learned potential has taken the relaxation's first steps. No distortion of lower symmetry was looked for, except any that an order of spins or orbitals brings, so the crystal may be unstable against one.", "Learned potentials relaxed some other structures of this formula and put them higher, and DFT didn't calculate them, so one may still be lower.", "Its electrons could fill whole bands, but these overlap the next by at least 0.91 eV."]}, "run_times": {"relaxation_and_ground_state": ["The learned potential PET-MAD, first guess at the structure, which DFT may not use (8 atoms): 10 s on 4 vCPUs (AMD EPYC).", "r²SCAN single point, 18 runs: from 9 s (8 atoms, 192 k-points, light settings) to 40 s (16 atoms, 98 k-points, spin-polarised, light settings) on 4 vCPUs (AMD EPYC), summing to 6.2 min.", "r²SCAN single point, 4 runs (16 atoms, spin-polarised): from 11 s (96 k-points, light settings) to 15 s (256 k-points) on 16 vCPUs (AMD EPYC), summing to 53 s.", "r²SCAN relaxation, 5 runs (spin-polarised): from 9 s (8 atoms, 192 k-points, 2 steps) to 32 s (8 atoms, 192 k-points, 11 steps) on 16 vCPUs (AMD EPYC), summing to 73 s.", "r²SCAN relaxation (8 atoms, 72 k-points, spin-polarised, 3 steps): 21 s on 4 vCPUs (AMD EPYC).", "r²SCAN single point with band energies (16 atoms, 256 k-points, bands at 76 k-points, spin-polarised): 29 s on 16 vCPUs (AMD EPYC).", "Together these used 68 vCPU-minutes."]}}